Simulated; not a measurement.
{"formula": "PtZnSn", "space_group": "F-43m", "property": "orbital make-up of the electronic states", "method": {"name": "r²SCAN, with Löwdin's projections of the states", "program": "our DFT code", "known_error": "In our tests on 61 crystals, our DFT code and VASP agreed within 0.05 eV on a centre and 1 point on a share nine times in ten, but another choice of orbitals often changes a share by 10 to 60% of itself, and typically moves a centre by 0.1 eV, or by 0.3 for an early metal's d and 0.7 for a metal's p."}, "notes": ["Our DFT code projects the states on free atoms' orbitals, made orthogonal by Löwdin's method, and our own script averages over energy, so counts and shares are approximate.", "A shell's centre is the mean energy of the middle 80% of its filled states, over all its element's atoms, and its marks are the means around their 10% and 90% points. Its count includes its share of the bonds, so a formally empty shell has one too.", "In our tests against measurement (in arXiv:1505.05245 and arXiv:2007.11150), r²SCAN put the d states of Zn and Cd 1.6 to 3.2 eV too high.", "Energies are from the Fermi level, and states are counted down to −12 eV, or −17 for Zn 3d, Sn 5s and Sn 5p. A shell may have gaps between its marks, so its centre is a mean and needn't be a level. Weight in a distant band can pull a mark far out, and the centre too.", "Densities of states are of both spins, and are converged to about 5%, except beside narrow peaks and in dips. Those at the Fermi level are averaged over about 0.1 eV, so beside a steep edge they take in its tail.", "The rest of the states lies in shells that aren't named, such as most elements' outer s, or in no orbital, as between the atoms. Most metals' empty p shells aren't projected on, so their neighbours' counts and shares take in part of that weight.", "These states are calculated without spin–orbit coupling, which would split Pt 5d and Sn 5p."], "values": {"filled_shells": {"Pt 5d": {"electrons_per_atom": 9.2, "centre_eV": -3.76, "lower_mark_eV": -5.7, "upper_mark_eV": -2.3}, "Zn 3d": {"electrons_per_atom": 10.0, "centre_eV": -7.36, "lower_mark_eV": -7.5, "upper_mark_eV": -6.8}, "Sn 5s": {"electrons_per_atom": 1.6, "centre_eV": -7.73, "lower_mark_eV": -9.9, "upper_mark_eV": -2.0}, "Sn 5p": {"electrons_per_atom": 3.0, "centre_eV": -3.56, "lower_mark_eV": -6.8, "upper_mark_eV": -0.5}}, "states_at_the_fermi_level_per_eV_per_atom": 0.36, "mean_states_per_eV_per_atom_in_ranges_from_the_fermi_level": {"−1.5 to 0 eV": 0.39, "−0.3 to 0 eV": 0.38, "0 to 0.3 eV": 0.36, "0 to 1.5 eV": 0.32}, "shares_at_the_fermi_level_percent": {"Sn 5p": 49, "Pt 5d": 21, "Sn 5s": 7, "Zn 3d": 1, "the rest": 23}, "states_at_the_fermi_level_per_eV_per_atom_of_its_element": {"Pt 5d": 0.23, "Zn 3d": 0.011, "Sn 5s": 0.072, "Sn 5p": 0.53}}, "structure": {"cell": {"a": 6.164}, "sites": [["Pt", "4a", 0, 0, 0], ["Zn", "4c", 0.25, 0.25, 0.25], ["Sn", "4d", 0.75, 0.75, 0.75]], "relaxed_in": "r²SCAN", "starting_structure": "a calculated one from the Open Quantum Materials Database"}, "ground_state": {"method": "r²SCAN", "program": "our DFT code", "energy_above_hull_meV_per_atom": 8, "magnetic_order": "none"}, "notes_on_the_results": {"notes": ["Within 1.5 eV of the Fermi level the density of states, per eV and atom and averaged over about 0.1 eV, is highest (0.43) at −0.95 eV. Within 1.5 eV of the Fermi level it is lowest (0.19) at the upper end of that range."]}, "run_times": {"this_property": ["Our DFT code, r²SCAN single point with density of states (3 atoms, 10×10×10 k-mesh, 18×18×18 k-mesh for the density of states): 13 s on 4 vCPUs (AMD EPYC)."]}}